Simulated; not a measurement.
{"fragment": "SiHI2", "formula": "SiHI2", "covered_by": "Pt*, 28 in the cell, or 17.7 a nm²", "face": "PtSi(011)", "about": "Part of a network of reactions for the thermal atomic layer deposition of PtSi on itself. The slab was cut from the crystal at rev-vdW-DF2's lattice (a = 5.657, b = 3.626, c = 5.967 Å), and is 8.2 Å thick, with its lowest 50% of atoms held and Si outermost. In rev-vdW-DF2 it had the lowest surface energy of 37 endings of 9 low-index faces that aren't polar, each in its smallest cell, at chemical potentials midway between those of the film's equilibria with its two neighbouring solids. In rev-vdW-DF2's tests of this slab with Cl, CO and an adatom, a finer k-mesh than the energies' moved an energy of adsorption by up to 0.02 eV (1.4%), and more held layers by 0.11 eV (9.7%), where the percentages are of those energies' mean size.", "method": "Plane-wave PAW DFT in our DFT code. rev-vdW-DF2 made the structures and vibrations, from starts that learned potentials proposed, and r²SCAN+rVV10, optB88-vdW and RPBE are single points on those structures. optB88-vdW is close kin to rev-vdW-DF2, so their agreement shows little. RPBE has no dispersion, so it binds large fragments too weakly, to the slab and to each other. A star marks what is adsorbed. Energies are electronic, with no zero-point energy unless they say so. PET-MAD ran with D3 dispersion. The slab is Pt48Si48, with its lowest 48 atoms held, in a cell of 1.58 nm² by 27.5 Å, with a dipole correction. Its k-mesh is 2×2 shifted for structures and 2×2 shifted for energies, which are extrapolated from a Gaussian smearing of 0.2 eV. Each energy had a search for lower electronic states. rev-vdW-DF2's also tested for a magnet, and the other methods have spin only where it found one. In a bond or a structure the slab's atoms are marked (s) and the layer's (l), and z is from the slab's highest atom under the layer alone. Atoms count as bonded within 1.22 times the sum of their covalent radii plus 0.1 Å, and hollows of different stacking aren't told apart. Wavenumbers are with the slab held still, so by the reduced mass the stretch of a bond to one of its atoms is too low, by up to about half where that atom is much the lighter. The layer is held still too, so the stretch of a heavy atom's bond to one of its light atoms can be several times too low. The layer serves as the surface. Its atoms stay near their places in the lowest arrangement found in which all touch the slab, and none of the slab's moves by over about 1.8 Å. Each energy is taken against that layer alone. Whatever the equation names is added to the whole layer. Whether such a layer would form, or last at a process's temperature, isn't tested here.", "the_layer_alone_in_rev-vdW-DF2": {"copies_by_their_bonds": {"Pt to 1 Si": 14, "Pt to 1 Pt and 2 Si": 4, "Pt to 2 Pt and 1 Si": 4, "Pt to 1 Pt and 1 Si": 4, "Pt to 3 Pt and 2 Si": 2}, "contacts_of_bonding_length_between_copies": {"Pt–Pt": 84}, "it_rebuilds_the_face": "It moves atoms of the slab by up to about 1.1 Å."}, "known_errors": ["Against 9 binding energies of H, O and small molecules on Ru, Rh and Ir, derived from measurements, the mean absolute error was 0.33 eV (29% of the mean size) in rev-vdW-DF2, 0.49 (43%) in r²SCAN+rVV10, 0.33 (29%) in optB88-vdW and 0.29 (25%) in RPBE. In rev-vdW-DF2, all of them were too strong. RPBE's error is mostly that of NH₃ and two alkanes, which it binds too weakly or not at all. In rev-vdW-DF2, 7 differences between them of over 0.2 eV (0.61 on average) were 25% off, and 100% had the right sign. So rev-vdW-DF2 missed our pass mark (0.2 eV and 25%, with differences under 50% off and 85% right in sign). Trends between faces are barely tested. No measured case had a halogen, a precursor or a large ligand, or was on Mo or a compound.", "That check is of clean faces. Among spectators only two values were checked, water's binding among O on Ru and CO's barrier to burning among O on Rh (with 0.44 of a layer, against the measured 0.5), and the mean absolute error was 0.18 eV (20% of the mean size) in rev-vdW-DF2, 0.33 (37%) in r²SCAN+rVV10, 0.18 (21%) in optB88-vdW and 0.27 (30%) in RPBE. These are too few for a pass.", "A lower arrangement may exist. A fragment that is no step's reactant has seldom had such a start.", "Of 161 random states and tops on covered faces, a search twice as long from another seed found one lower by over 0.1 eV for 29 (18%), by 1.12 eV at most, and only a higher one for 25. It found one for 1 of the 2 that had none.", "In 14 random cases with no spin in the narrower cells, VASP's r²SCAN+rVV10 gave the saddles' heights over their two ends within 0.008 eV of this program's on average (1.0% of their mean size), and 0.04 eV at worst."], "search": "The learned potential PET-MAD relaxed 112 starts, and then 64 changes to the lowest. Another learned potential relaxed the lowest again, with more starts. DFT relaxed 6 of the proposed structures.", "reaction": "2 HI(g) + SiH4(g) → SiHI2* + 2.5 H2(g)", "its_energy_eV": {"covered": {"rev-vdW-DF2": -3.47, "r²SCAN+rVV10": -3.75, "optB88-vdW": -3.44, "RPBE": -2.13, "range": "1.62 eV, 51% of their mean size (0.31 eV without RPBE)", "signs": "agree"}, "clean": {"rev-vdW-DF2": -2.64, "r²SCAN+rVV10": -2.86, "optB88-vdW": -2.72, "RPBE": -1.85}}, "rise_from_the_clean_face_eV": {"rev-vdW-DF2": -0.83, "r²SCAN+rVV10": -0.9, "optB88-vdW": -0.72, "RPBE": -0.28, "range": "0.62 eV, 91% of their mean size (0.18 eV without RPBE)", "signs": "agree"}, "in_rev-vdW-DF2": {"bonded": "I to 1 Pt (×2); Si to 3 Pt", "bonded_on_the_clean_face": "Si to 1 Si", "bonds_to_the_slab_Å": {"I1–Pt(l)": [2.64], "Si2–Pt(l)": [2.43, 2.45, 2.46], "I4–Pt(l)": [2.93]}, "own_bonds_Å": {"I1–Si2": 2.72, "Si2–H3": 1.5, "Si2–I4": 2.66}, "bader_charge_e": 0.76, "bader_charges_e": {"I1": -0.14, "Si2": 1.73, "H3": -0.59, "I4": -0.24}, "work_function_eV": {"the_layer_alone": 5.58, "with_it": 5.29}, "wavenumbers_cm-1": "25 33 51 62 80 114 190 235 304 639 649 2094", "structure_Å": "I1 0.00 0.00 4.55; Si2 -1.72 -1.89 3.61; H3 -2.55 -1.80 4.85; I4 -0.44 -4.08 4.41; Pt(l) -1.00 0.98 2.31; Pt(l) -3.16 -0.64 2.06; Pt(l) -0.69 -1.63 1.39; Pt(l) -2.61 -3.41 1.94; Pt(l) -0.20 -4.32 1.50"}, "doubts": ["Some of these results are doubtful; see the notes after them."], "notes_on_the_results": {"doubts": ["SiHI2* has a pose 0.64 eV lower in rev-vdW-DF2 that counts as broken, though its I–Si distance is only 3.43 Å, so its energy depends on where a bond is taken to end.", "In rev-vdW-DF2 4 of 6 starts of SiHI2* didn't stay as they were. The lowest of those became SiH* + 2 I*, 1.41 eV below the given state, which may be short-lived."]}, "run_times": ["a search for a fragment's layers with the learned potential PET-MAD (128 atoms): 9,086 s on 16 vCPUs (AMD EPYC).", "anneals by molecular dynamics, and relaxations with a learned potential, and not DFT (124 atoms): 121 s on one shared H100.", "relaxations with a learned potential, and not DFT, 2 runs (124 to 128 atoms): 1 to 44 s each on one shared H100.", "rev-vdW-DF2 relaxation of a slab in our DFT code, 11 runs (124 to 128 atoms): 146 to 1,486 s each on 16 vCPUs (AMD EPYC, Intel Xeon).", "rev-vdW-DF2 single point on a slab in our DFT code, with a search for lower electronic states, 5 runs (124 to 128 atoms): 82 to 1,051 s each on 16 vCPUs (AMD EPYC, Intel Xeon).", "a search for a fragment's poses with the learned potential PET-MAD (128 atoms): 1,371 s on 16 vCPUs (Intel Xeon).", "r²SCAN+rVV10 single point on a slab in our DFT code, with a search for lower electronic states, 2 runs (124 to 128 atoms): 226 to 641 s each on 16 vCPUs (AMD EPYC, Intel Xeon).", "optB88-vdW single point on a slab in our DFT code, with a search for lower electronic states, 2 runs (124 to 128 atoms): 72 to 150 s each on 16 vCPUs (AMD EPYC, Intel Xeon).", "RPBE single point on a slab in our DFT code, with a search for lower electronic states, 2 runs (124 to 128 atoms): 66 to 77 s each on 16 vCPUs (Intel Xeon).", "rev-vdW-DF2 force constants of an adsorbate by finite differences in our DFT code (128 atoms): 1,677 s on 16 vCPUs (Intel Xeon)."]}